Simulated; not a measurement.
{"formula": "Li2PbI4", "space_group": "C2/m", "property": "orbital make-up of the electronic states", "method": {"name": "r²SCAN+rVV10, with Löwdin's projections of the states", "program": "our DFT code", "known_error": "In our tests on 61 crystals, our DFT code and VASP agreed within 0.05 eV on a centre and 1 point on a share nine times in ten, but another choice of orbitals often changes a share by 10 to 60% of itself, and typically moves a centre by 0.1 eV, or by 0.3 for an early metal's d and 0.7 for a metal's p."}, "notes": ["Our DFT code projects the states on free atoms' orbitals, made orthogonal by Löwdin's method, and our own script averages over energy, so counts and shares are approximate.", "A shell's centre is the mean energy of the middle 80% of its filled states, over all its element's atoms, and its marks are the means around their 10% and 90% points. Its count includes its share of the bonds, so a formally empty shell has one too.", "Energies are from the valence-band top, and states are counted down to −17 eV. A shell may have gaps between its marks, so its centre is a mean and needn't be a level. Weight in a distant band can pull a mark far out, and the centre too.", "The shares of the highest filled and the lowest empty state are means over any states that are degenerate with them. Those within 0.3 eV can differ, since a flatter band nearby can outweigh that state.", "The rest of the states lies in shells that aren't named, such as most elements' outer s, or in no orbital, as between the atoms. Most metals' empty p shells aren't projected on, so their neighbours' counts and shares take in part of that weight.", "These states are calculated without spin–orbit coupling, which would split I 5p and Pb 6p.", "The remaining notes are on the crystal's structure and ground state.", "Without spin–orbit coupling, the gap in r²SCAN+rVV10 of a halide of Tl or Pb is typically about 10% too narrow.", "With spin–orbit coupling a gap in r²SCAN+rVV10 is usually too narrow, so it needn't be nearer the real one than the gap without."], "caution": "The crystal's structure or ground state is in some doubt; see the notes after the results.", "structure": {"cell": {"a": 15.626, "b": 4.578, "c": 7.337, "beta": 111.92}, "sites": [["Li", "4i", 0.2826, 0, 0.3343], ["Pb", "2a", 0, 0, 0], ["I", "4i", 0.1287, 0, 0.4592], ["I", "4i", 0.3614, 0, 0.034]], "relaxed_in": "r²SCAN+rVV10", "starting_structure": "a calculated one from the Alexandria database"}, "values": {"filled_shells": {"Pb 6s": {"electrons_per_atom": 2.0, "centre_eV": -6.91, "lower_mark_eV": -8.6, "upper_mark_eV": -1.3}, "Pb 6p": {"electrons_per_atom": 1.6, "centre_eV": null, "lower_mark_eV": null, "upper_mark_eV": -1.4}, "I 5p": {"electrons_per_atom": 5.5, "centre_eV": -1.53, "lower_mark_eV": -2.8, "upper_mark_eV": -0.6}}, "shares_within_0.3_eV_of_the_valence_band_top_percent": {"I 5p": 87, "Pb 6s": 11, "Pb 6p": 1, "the rest": 1}, "shares_within_0.3_eV_of_the_conduction_band_bottom_percent": {"Pb 6p": 73, "I 5p": 11, "the rest": 16}, "shares_of_the_highest_filled_state_percent": {"I 5p": 89, "Pb 6s": 10, "the rest": 1}, "shares_of_the_lowest_empty_state_percent": {"Pb 6p": 76, "I 5p": 7, "the rest": 17}}, "ground_state": {"method": "r²SCAN+rVV10", "program": "our DFT code", "energy_above_hull_meV_per_atom": 27, "magnetic_order": "none"}, "notes_on_the_results": {"notes": ["Part of Pb 6p lies far down, among the s bands, which pull its lower mark down to −11.2 eV, and can pull its centre too, which comes out at −3.28 eV, so neither is given as a value.", "The remaining notes are on the crystal's structure and ground state.", "The crystal's relaxation moved far from the starting structure."]}, "run_times": {"this_property": ["Our DFT code, r²SCAN+rVV10 single point with density of states (7 atoms, 144 k-points, 1,352-point k-mesh for the density of states): 60 s on 16 vCPUs (Intel Xeon)."]}}